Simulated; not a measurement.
{"formula": "SnS", "space_group": "P3m1", "property": "relaxed structure and formation energy", "method": {"name": "r²SCAN+rVV10", "program": "dft", "known_error": "On layered crystals in our tests, it missed measured formation enthalpies by 0.08 eV per atom and volumes by 1.9% on average. Its competing phases and elements may have used any of our builds. Put on one zero, their energies agreed within 0.13 meV per atom in nine of ten, but about one magnetic run in fifty ended in another state."}, "notes": ["A learned potential took the relaxation's first steps, and DFT finished it. No distortion of lower symmetry was looked for, except any that an order of spins or orbitals brings, so the crystal may be unstable against one.", "The values with spin–orbit coupling rest on a further run, with no atom moved. All the others leave it out.", "The hull is built from a list of measured and predicted phases of these elements, in the same method. Most of those were relaxed by a learned potential and then loosely by DFT, which in a few left the potential's cell as it was.", "The formation energy is relative to grey Sn and orthorhombic S₈."], "caution": "Some of these results are doubtful; see the notes after them.", "values": {"formation_energy_eV_per_atom": -0.41, "energy_above_hull_meV_per_atom": 112, "cohesive_energy_eV_per_atom": 3.68, "band_gap_eV": 0.35, "gap_is_direct": false, "least_direct_gap_eV": 1.61, "density_g_per_cm3": 4.53, "volume_Å3_per_atom": 27.66, "magnetic_order": "none", "formation_energy_with_spin_orbit_eV_per_atom": -0.401, "band_gap_with_spin_orbit_eV": 0.26, "least_direct_gap_with_spin_orbit_eV": 1.58, "dimensions_of_bonding": 2, "is_polar": true, "nearest_neighbours_Å": {"Sn–S": 2.62}, "neighbours": {"Sn": "3 S at 2.62 Å [SnS₃ trigonal pyramid]", "S": "3 Sn at 2.62 Å"}, "shortest_distances_of_other_pairs_Å": {"Sn–Sn": 3.75}, "lowest_mixture_of_other_formulas": [{"formula": "Sn2S3", "space_group": "Pnma", "share_of_atoms": 0.833, "formation_energy_eV_per_atom": -0.523, "structure_is_from": "the Materials Project"}, {"formula": "Sn", "share_of_atoms": 0.167}], "energy_above_that_mixture_meV_per_atom": 26}, "measured": ["Measured on SnS (orthorhombic layered, Pnma): band gap 1.15 eV (80 K, optical absorption).", "Measured on SnS (orthorhombic (GeS-type, Pnma)): band gap 1.16 eV (single crystal, 20 K, x-polarised optical absorption).", "Measured on SnS (orthorhombic, Pnma): band gap 1.08 eV.", "Measured on SnS (Pnma): cohesive energy 3.53 eV per atom (heats of formation).", "Measured on SnS (Pnma): cohesive energy 682 kJ/mol (heats of formation).", "Measured on SnS (orthorhombic, Pnma): density 5.22 g/cm³ (298 K).", "Measured on SnS (orthorhombic, Pnma): density 5.2 g/cm³.", "Measured on SnS (Pnma): formation enthalpy -100 kJ/mol (298 K).", "Measured on SnS (Pnma): formation enthalpy -24 kcal/mol (298 K).", "Measured on SnS (orthorhombic, Pnma): smallest direct gap 1.3 eV (bulk).", "Measured on SnS (orthorhombic puckered-layer (Pmcn), Pnma): smallest direct gap 1.28 eV (300 K, polarized reflection/transmission).", "Measured on SnS (Pnma): smallest direct gap 1.23 eV (20 K, photoreflectance).", "Measured on SnS (Pnma): volume 24.54 Å³/atom (diffraction).", "Measured on SnS (Pnma): volume 24.31 Å³/atom (diffraction)."], "structure": {"cell": {"a": 3.754, "c": 4.534}, "sites": [["Sn", "1a", 0, 0, 0], ["S", "1b", "1/3", "2/3", 0.3229]], "relaxed_in": "r²SCAN+rVV10", "before_relaxation": {"source": "a calculated one from the Alexandria database", "space_group": "P3m1", "cell": {"a": 3.836, "c": 4.499}, "sites": [["Sn", "1a", 0, 0, 0], ["S", "1b", "1/3", "2/3", 0.3258]]}}, "notes_on_the_results": {"notes": ["With a gap as narrow as this crystal's, r²SCAN+rVV10 can put the wrong valley lowest, as it does in Ge.", "Through its 3 S, Sn shares corners with 6 Sn (Sn–S–Sn 92°).", "The strongest bonds, judged by their lengths, form layers, and the shortest contact between those is Sn–S at 3.76 Å.", "The crystal lies 112 meV per atom above another structure of this formula, a measured one (COD 8104281) in space group Pnma. That structure has a formation energy of −0.522 eV per atom and 24.6 Å³ per atom, and is listed with 8 atoms in its primitive cell. On its own mesh of k-points, that structure's gap is 1.1 eV in r²SCAN+rVV10.", "No moments survive from a start with parallel spins.", "The band gap is indirect, from A to H. The least direct gap lies at A.", "In r²SCAN+rVV10, a gap as narrow as this crystal's is often half the real one, or less."]}, "run_times": {"relaxation_and_ground_state": ["The learned potential PET-MAD, first guess at the structure, which DFT may not use (2 atoms): 16 s on 4 vCPUs (AMD EPYC).", "r²SCAN+rVV10 single point, 2 runs (2 atoms): 7 s (288 k-points) and 8 s (144 k-points, spin-polarised) on 4 vCPUs (Intel Xeon).", "r²SCAN+rVV10 relaxation, 2 runs (2 atoms): 8 s (800 k-points, 2 steps) and 11 s (448 k-points, 6 steps) on 4 vCPUs (Intel Xeon).", "r²SCAN+rVV10 single point with band energies, 2 runs (2 atoms, 448 k-points): 8 s (bands at 8 k-points) and 10 s (bands at 236 k-points) on 4 vCPUs (Intel Xeon).", "r²SCAN+rVV10+SOC single point with band energies (2 atoms, 288 k-points, bands at 12 k-points): 11 s on 4 vCPUs (Intel Xeon).", "Together these used 5.3 vCPU-minutes."]}}